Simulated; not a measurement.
{"subject": "2H-MoTe₂ with I on 1% of the Te sites (2.6×10²⁰ cm⁻³)", "series": ["Dopants on 1% of the Te sites of 2H-MoTe₂ (2.6×10²⁰ cm⁻³)", "I on Te in 2H-MoTe₂"], "host": {"name": "2H-MoTe₂", "space_group": "P6_3/mmc", "conventional_vectors_ang": {"a": [3.542, 0.0, 0.0], "b": [-1.771, 3.068, 0.0], "c": [0.0, 0.0, 14.181]}, "about": "Its lattice was relaxed beforehand in our DFT code, with r²SCAN+rVV10. It's the bulk layered crystal, and not a monolayer. Where the cell has several layers, only one holds a dopant.", "conduction_edge_at": "0.58 of the way from Γ to K", "valence_edge_at": "Γ"}, "cell": {"about": "One neutral dopant in a periodic cell with the undoped lattice, so the dopants form an ordered array, all of them substitutional, with no pairs, clusters or compensating defects. It doesn't show whether so much can be dissolved, or how much of it would be active in a real sample. In particular, one neutral dopant can't form a negative DX centre by taking another's electron.", "formula": "Mo50Te99I", "nearest_dopants_apart_ang": 14.2, "vectors_ang": [[0.0, 0.0, -14.181], [8.856, -15.338, 0.0], [-8.856, -15.338, 0.0]]}, "structure": {"method": "r²SCAN+rVV10 in VASP 6.6.1 (our patched build), on a k-mesh of 3×3×3, through Γ, with our own optimiser. PBEsol first relaxed 6 starts with no symmetry in a cell of 72 atoms: the dopant on its site, with its neighbours moved out or in, with a bond broken in either of two ways, and shaken. r²SCAN+rVV10 then relaxed the lowest few there, each with the symmetry that it nearly had, and the best once more with no symmetry and a bond stretched. The lowest, and up to three others that might be lower at this concentration, were then relaxed in this cell. A form with less symmetry is taken only if it's lower by about 0.03 eV. In r²SCAN+rVV10, a dopant whose valence differs from the replaced atom's began with a moment, and unless one is given lost it, or was lower without it. A hybrid's own relaxation, which wasn't run, might trap a carrier that this leaves free.", "site": "Te site, beside 3 Mo", "point_group": "3m", "keeps_the_site's_symmetry": true, "dopant's_move_ang": 0.05, "bonds_ang": ["Mo 2.755", "Mo 2.755", "Mo 2.755"], "the_replaced_atom's_bonds_ang": ["Mo 2.722", "Mo 2.722", "Mo 2.722"], "atoms_near_the_dopant_ang": ["I 0.000 0.000 0.000", "Mo 0.000 2.066 1.822", "Mo -1.789 -1.033 1.822", "Mo 1.789 -1.033 1.822", "Te -1.786 -3.090 0.034", "Te 1.783 3.091 0.034", "Te 1.786 -3.090 0.034", "Te 3.569 -0.001 0.034", "Te -1.783 3.091 0.034", "Te -3.569 -0.001 0.034", "Te 0.000 0.000 3.609", "Te 0.000 2.045 -3.452", "Te -1.771 -1.023 -3.452", "Te 1.771 -1.023 -3.452"]}, "lattice_strain": {"no_result": "It's left out, as this cell's k-mesh is too coarse. "}, "bands": {"method": "Each method is a self-consistent run in VASP 6.6.1 (our patched build) on the structure above, with a Gaussian smearing of 0.08 eV and no spin–orbit coupling. Our own script unfolds its orbitals by projecting them on the host's Bloch states. A doped cell's band edge is where most of the weight of the host's edge state has gone, so the dopant's own states may lie in the gap beyond it. Where the dopant splits degenerate states, an edge or valley is the mean of those that fold onto one k-point of the cell. Changes are from the same cell with no dopant, and an edge's own shift is against the mean potential at the cores of the host's atoms beyond the dopant's neighbours. A share on an atom is that of the weight within all the atoms' spheres. Carriers count as free where over half of their orbital (or 35%, if that gives a whole number of them) lies on the host's few states nearest the edge, or nearly all on its nearest dozen, and the edge itself holds some. Two filled orbitals that share one such state evenly count as one. The plane waves reach 330 eV, with the PAW files I_GW, Mo_sv and Te_GW. The undoped host's Fermi surface for that many carriers comes from fine k-meshes of its primitive cell, in the same method, at 0 K, and gives the rigid bands' values. The unfolded band's shift and slope at 2 pairs of k-points then give the values with the dopant, and those with the same carriers in a uniform background in its place. Those points lie away from the array's Bragg planes, on HSE06's surface for the nearest of 0.5, 1, 2 or 3 carriers in the cell. An ordered array also slows an orbital just by mixing in the host's states that it folds nearby, as a random alloy wouldn't. So the slope is divided by that which the same mixture of up to 14 of the nearest would have in the rigid bands. The Fermi level and the edges keep the array's repulsion between those states, except among nearly level ones, whose mean is taken. The optical mass is ne²/ε₀ωp², with ωp unscreened, so a measured plasma edge lies lower by about √ε∞. It has no enhancement by phonons. None of these functionals has the carriers' dynamical screening, which narrows a real doped crystal's gap, and only the hybrid has part of their exchange. The absorption edge is the lowest vertical transition that the carriers don't block, whether or not it's allowed, with no excitons or band tails. The band that holds no carriers is taken to shift as its edge does. The array folds host states near the conduction edge onto each other, and the dopant's self-consistent potential mixes them. The scattering potential is the root-mean-square matrix element between those that first become nearly level, about 0.00 eV from the edge and 0.71 Å⁻¹ apart, times the cell's volume. Where a second band is nearly level at the same wavevector, the mean includes the element with it too, which may be zero by symmetry. In the Born approximation the rate of scattering between them goes as its square. It isn't a mobility, and says nothing of scattering between other states. It's left out where the dopant mixes them strongly with further levels.", "known_error": "The masses missed our check against measured plasma energies: for 10 pairs of host and dopant, HSE06's median error was 32%, and the meta-GGAs' 19 to 34%. In HSE06, Mo in In₂O₃ got no mass, and counts as a miss. P in Ge was within 1%, Sn in In₂O₃ about 10% too light, C in GaAs 45% too heavy, and Nb in SrTiO₃ 65% too light. Two labs' masses for Al in ZnO themselves differ by a factor of 1.8. The rise of the absorption edge, or of the Fermi level over the valence edge, missed our check: for 10 donors in oxides and GaN, HSE06's was always above the measured one, by a median of 0.24 eV, or 82%, and the meta-GGAs' by 0.23 to 0.29 eV. It had the right order in 39 of the 41 pairs of one lab's samples that differ by over 0.05 eV. The gap's narrowing by carriers missed our check: for Si in β-Ga₂O₃ and Zn in GaAs, HSE06 gave only about 12% of that inferred from measurements, and the meta-GGAs about 5%. In our tests on F in ZnO and Al in Si, a cutoff of 620 eV with finer grids moved the meta-GGAs' change of gap, Fermi level and mass by at most 1%. For Al in 54 atoms of Si, a finer k-mesh moved HSE06's by 3%, 1% and under 1%. The array's shape matters. For 147 dopants in two shapes of cell, scaled to one concentration, r²SCAN's change of gap differed by a median of 0.012 eV (28% of it), and for one in ten by over 0.04 eV, or more than its own size. Between two shapes of cell, for 120 donors and acceptors in r²SCAN, the dopant's effect on the Fermi level differed by a median of 0.006 eV (2% of its depth), and for one in ten by over 0.04 eV (9%). Its effect on the mass differed by under 4% of the mass for nine in ten. ", "r²SCAN, a meta-GGA": {"k_mesh": "3×3×3, through Γ", "spin": "It was started with a moment, and lost it.", "outcome": "Each dopant gives 1 free electron to the host's conduction band, or 2.6×10²⁰ cm⁻³.", "undoped_gap_eV": 0.879, "gap_change_eV": -0.014, "conduction_edge": {"shift_eV": -0.025, "weight_kept_percent": 97, "on_the_dopant_percent": 0.7}, "valence_edge": {"shift_eV": -0.01, "weight_kept_percent": 99, "on_the_dopant_percent": 0.1}, "next_valleys": [{"band": "conduction", "at": "K", "from_the_edge_when_undoped_eV": 0.138, "change_eV": 0.01}, {"band": "valence", "at": "K", "from_the_edge_when_undoped_eV": 0.071, "change_eV": -0.005}], "free_electrons": {"with_the_dopant": {"optical_mass_in_electron_masses": 0.568, "unscreened_plasma_energy_eV": 0.794}, "undoped_in_a_uniform_background": {"gap_change_eV": -0.001, "fermi_level_above_the_conduction_edge_eV": 0.079, "optical_mass_in_electron_masses": 0.567, "unscreened_plasma_energy_eV": 0.795}, "undoped_with_rigid_bands": {"fermi_level_above_the_conduction_edge_eV": 0.079, "optical_mass_in_electron_masses": 0.567, "optical_mass_by_axis": {"across c": 0.577, "along c": 0.549}, "unscreened_plasma_energy_eV": 0.794, "states_at_the_fermi_level_per_eV_cm3": 5.1e+21}, "rigid_bands'_change_with_spin_orbit_coupling": {"fermi_level's_depth_eV": -0.001, "optical_mass_percent": 2}}, "band_at_the_fermi_surface": {"slope_over_the_undoped_band's": 1.0, "at_each_pair_of_k_points": [1.0, 1.0], "with_only_the_seven_nearest_put_down_to_the_array": 1.0, "with_the_array's_own_slowing": 0.96, "weight_kept_percent": 96, "on_the_dopant_percent": 0.3, "on_the_replaced_atom_when_undoped_percent": 0.2}, "scattering_potential_for_electrons_eV_ang3": 27.0, "notes": ["It's given no Fermi level with the dopant, since in such layered cells the sampled k-points often disagree with the cell's own k-mesh. Its mass rests on the same points, and so is uncertain.", "It may also have a state with a moment, as another method does. Their energies weren't compared."]}, "TASK, a meta-GGA made for band gaps": {"k_mesh": "3×3×3, through Γ", "spin": "It was started with a moment, and the array's moments are all parallel. An edge's level is the two spins' mean.", "outcome": "Each dopant gives 1 free electron to the host's conduction band, or 2.6×10²⁰ cm⁻³.", "undoped_gap_eV": 1.086, "gap_change_eV": -0.017, "conduction_edge": {"shift_eV": -0.027, "weight_kept_percent": 93, "on_the_dopant_percent": 0.8, "minority_spin_over_majority_eV": 0.019}, "valence_edge": {"shift_eV": -0.01, "weight_kept_percent": 99, "on_the_dopant_percent": 0.1, "minority_spin_over_majority_eV": 0.011}, "next_valleys": [{"band": "conduction", "at": "K", "from_the_edge_when_undoped_eV": 0.026, "change_eV": 0.013}, {"band": "valence", "at": "K", "from_the_edge_when_undoped_eV": 0.038, "change_eV": -0.004}], "free_electrons": {"with_the_dopant": {"optical_mass_in_electron_masses": 0.672, "unscreened_plasma_energy_eV": 0.73}, "undoped_in_a_uniform_background": {"gap_change_eV": -0.003, "fermi_level_above_the_conduction_edge_eV": 0.048, "absorption_edge's_rise_eV": 0.029, "optical_mass_in_electron_masses": 0.684, "unscreened_plasma_energy_eV": 0.723}, "undoped_with_rigid_bands": {"fermi_level_above_the_conduction_edge_eV": 0.048, "absorption_edge's_rise_eV": 0.032, "optical_mass_in_electron_masses": 0.687, "optical_mass_by_axis": {"across c": 0.579, "along c": 1.1}, "unscreened_plasma_energy_eV": 0.722, "states_at_the_fermi_level_per_eV_cm3": 1.1e+22}}, "band_at_the_fermi_surface": {"slope_over_the_undoped_band's": 1.02, "at_each_pair_of_k_points": [1.02, 1.02], "with_only_the_seven_nearest_put_down_to_the_array": 1.02, "with_the_array's_own_slowing": 0.97, "weight_kept_percent": 89, "on_the_dopant_percent": 0.4, "on_the_replaced_atom_when_undoped_percent": 0.2}, "scattering_potential_for_electrons_eV_ang3": 36.0, "notes": ["It's given no Fermi level with the dopant, since in such layered cells the sampled k-points often disagree with the cell's own k-mesh. Its mass rests on the same points, and so is uncertain."]}, "LAK, a meta-GGA made for gaps and bonding": {"k_mesh": "3×3×3, through Γ", "spin": "It was started with a moment, and lost it.", "outcome": "Each dopant gives 1 free electron to the host's conduction band, or 2.6×10²⁰ cm⁻³.", "undoped_gap_eV": 0.942, "gap_change_eV": -0.014, "conduction_edge": {"shift_eV": -0.025, "weight_kept_percent": 97, "on_the_dopant_percent": 0.7}, "valence_edge": {"shift_eV": -0.012, "weight_kept_percent": 99, "on_the_dopant_percent": 0.1}, "next_valleys": [{"band": "conduction", "at": "K", "from_the_edge_when_undoped_eV": 0.171, "change_eV": 0.007}, {"band": "valence", "at": "K", "from_the_edge_when_undoped_eV": 0.025, "change_eV": -0.006}], "free_electrons": {"with_the_dopant": {"optical_mass_in_electron_masses": 0.563, "unscreened_plasma_energy_eV": 0.797}, "undoped_in_a_uniform_background": {"gap_change_eV": 0.001, "fermi_level_above_the_conduction_edge_eV": 0.078, "optical_mass_in_electron_masses": 0.569, "unscreened_plasma_energy_eV": 0.793}, "undoped_with_rigid_bands": {"fermi_level_above_the_conduction_edge_eV": 0.078, "optical_mass_in_electron_masses": 0.569, "optical_mass_by_axis": {"across c": 0.571, "along c": 0.563}, "unscreened_plasma_energy_eV": 0.793, "states_at_the_fermi_level_per_eV_cm3": 5.1e+21}}, "band_at_the_fermi_surface": {"slope_over_the_undoped_band's": 1.01, "at_each_pair_of_k_points": [1.01, 1.01], "with_only_the_seven_nearest_put_down_to_the_array": 1.01, "with_the_array's_own_slowing": 0.97, "weight_kept_percent": 96, "on_the_dopant_percent": 0.3, "on_the_replaced_atom_when_undoped_percent": 0.2}, "scattering_potential_for_electrons_eV_ang3": 28.0, "notes": ["It's given no Fermi level with the dopant, since in such layered cells the sampled k-points often disagree with the cell's own k-mesh. Its mass rests on the same points, and so is uncertain.", "It may also have a state with a moment, as another method does. Their energies weren't compared."]}, "no_result": {"HSE06": "It wasn't run in this cell."}}, "run_times": ["PBEsol relaxation of a doped cell in VASP, 6 runs (72 atoms): 598 to 1,807 s each on 8 vCPUs (AMD EPYC, Intel Xeon).", "r²SCAN+rVV10 relaxation of a doped cell in VASP, 4 runs (72 to 150 atoms): 2,774 to 6,970 s each on 32 vCPUs (AMD EPYC, Intel Xeon).", "r²SCAN bands of the doped cell in VASP, 2 runs (150 atoms): 7,636 to 9,103 s each on 32 vCPUs (Intel Xeon).", "r²SCAN bands of the undoped cell in VASP (150 atoms): 2,383 s on 32 vCPUs (AMD EPYC).", "r²SCAN bands of the undoped cell with carriers in a uniform background in VASP (150 atoms): 3,047 s on 32 vCPUs (AMD EPYC).", "TASK bands of the doped cell in VASP (150 atoms): 12,182 s on 32 vCPUs (Intel Xeon).", "TASK bands of the undoped cell in VASP (150 atoms): 3,331 s on 32 vCPUs (Intel Xeon).", "TASK bands of the undoped cell with carriers in a uniform background in VASP (150 atoms): 5,723 s on 32 vCPUs (AMD EPYC).", "LAK bands of the doped cell in VASP (150 atoms): 6,446 s on 32 vCPUs (AMD EPYC).", "LAK bands of the undoped cell in VASP (150 atoms): 3,112 s on 32 vCPUs (Intel Xeon).", "LAK bands of the undoped cell with carriers in a uniform background in VASP (150 atoms): 5,465 s on 32 vCPUs (AMD EPYC).", "r²SCAN+rVV10 stress of the doped cell in VASP (150 atoms): 20,164 s on 32 vCPUs (Intel Xeon).", "r²SCAN+rVV10 stress of the undoped cell in VASP (150 atoms): 5,541 s on 32 vCPUs (AMD EPYC)."]}